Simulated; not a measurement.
{"property": "core-level binding energies and their shifts (XPS)", "surface": "bare monoclinic HfO₂(-111)", "species": "What this step leaves on the surface.", "step": "Dissociative adsorption, on bare monoclinic HfO₂(-111): SiMe₃Cl dissociates at its bond to Cl", "equation": "SiMe₃Cl → SiMe₃* + Cl*", "notation": "A star marks what is bound to the surface. Me is methyl.", "molecules": ["SiMe₃Cl, chlorotrimethylsilane"], "structure_from": "r²SCAN+rVV10 in our DFT code relaxed it, after a search with a learned potential. Nothing here shows that the step occurs, and the product may have lower forms.", "series": ["Core levels after a step on several surfaces: SiMe₃Cl dissociates at its bond to Cl, changing the surface", "Core levels after a step on bare monoclinic HfO₂(-111): SiMe₃L dissociates at its bond to L, changing the ligand L", "Core levels after a step on bare monoclinic HfO₂(-111): a precursor of Si dissociates at its bond to Cl, changing the rest of the precursor"], "slab": "The slab was cut from the bulk crystal, with 3 trilayers, of which the lowest is held. Its back is bare and relaxed. Here its cell has 72 O, 36 Hf, Si, 3 C, 9 H and Cl in all, on 1.31 nm², which makes 0.76 of the added species per nm².", "definition": "A binding energy is the energy that takes one electron out of that atom's core shell, with the other electrons relaxed and the nuclei held, as in the main line of an X-ray photoelectron spectrum (XPS). It counts from the clean face's vacuum level, with the substrate's own lines held where they are on the clean face, as spectra are aligned in practice. A measured spectrum counts from the sample's Fermi level, and so lies several eV lower, so it's the distances between the lines here, the substrate's included, that compare with one. A shift is this line less the other, so that a positive one is a higher binding energy. Its initial-state part is the change in the depth of the shell's Kohn–Sham level without a hole, and its final-state part is the rest, which is negative where the hole is better screened. Satellites, multiplets and vibrations are left out.", "method": "Plane-wave PAW DFT in VASP 6.6.1, in r²SCAN, HSE06 and PBEsol, all on that one structure, with a cutoff of 450 eV, real-space projectors, Gaussian smearing of 0.05 eV, the Γ point, and the Coulomb kernel cut off across the vacuum. The PAW files are O, Hf_sv_GW, Si_GW, C, H and Cl_GW. Each energy is the difference of two self-consistent total energies, with and without the hole (ΔSCF). The hole is spherical and has no spin, and the rest of the core is frozen. The runs have no spin. The electron leaves the slab. Our own classical correction turns the thin slab, with a hole in every cell, into a thick solid with one hole. It treats the hole as a charge in a layered dielectric (after Komsa and Pasquarello, Phys. Rev. Lett. 110, 095505, 2013), whose permittivity is the slab's own answer to a field in r²SCAN. With a hole the bands' fillings are held, with few or no empty bands, so VASP's warnings of too few bands and of their order are expected. The energy is minimised until a step gains under 3 meV, or for at most 16 steps (twice, if those still gain over 30), in PBEsol from the ground state's orbitals, and then in each other functional from the last one's. That aims at the state which grows out of the ground state, though where the hole pulls an empty level down, electrons can drift into it. Charges are Bader's, from critic2, and count the hole's own. They're only a rough guide to a shift, since a hole makes its atom's basin swell, and the border between two atoms of one element moves easily. So a species' gain of Bader electrons overstates what the hole draws from the slab, most of all where its atom is bonded to the surface. A bond here is a distance within about 0.4 Å of the sum of two covalent radii. For H that is 0.3 Å, so a line's fragment may be named without an H that bridges to the surface.", "scale": "The calculation gives only differences, so each functional is made to match one measured line of each element, which no shift depends on: Si 2p3/2 at 107.1 eV in SiH4 gas (our estimate from the 107.3 eV that Ozaki et al., 2016 give for Si 2p, which we take for the doublet's centre); Cl 2p3/2 at 207.39 eV in HCl gas (as given by Beach, 1985); C 1s at 290.84 eV in CH4 gas (as given by Wang and Chong, 2025); Hf 4f7/2 at 14.2 eV from the Fermi level in hafnium (as given by the X-Ray Data Booklet), with HSE06 made to match r²SCAN on HfCl4 gas instead; O 1s at 539.9 eV in H2O gas (as given by Ozaki et al., 2016). ", "known_errors": "Our lab check was on OH, water and small molecules on oxides, half of them on TiO₂. r²SCAN missed 14 measured shifts between two lines of one element in one sample by 0.30 eV on average, or 11% of their mean size (HSE06 by 0.31 eV and PBEsol by 0.29 eV), and by 1.1 at most, and had the right sign in 14 of the 14 of 0.2 eV or more. It missed 4 distances between lines of unlike elements by 0.34 eV on average, or 0.16% (HSE06 by 0.26 eV and PBEsol by 0.53 eV), and by 0.5 at most. That met our own marks. It had no case like this one, with such a species on this sort of substrate, so these values' errors may be larger. A transition metal's own line in a compound is less sure: r²SCAN missed 6 measured shifts of Ti, Cr, Fe and Co between gases by 0.45 eV on average, or 18% (HSE06 by 0.30 eV). The scale of Hf is set in a metallic crystal, and carries over to other materials less well. On such scales r²SCAN's binding energies of gases were off from measurements by -0.1 to +0.1 eV for Sn, -1.2 to -0.3 eV for Ti, -1.1 to -0.3 eV for Cr, +0.3 to +0.4 eV for Fe and +0.2 to +0.9 eV for Co (at most 0.3%), and no other element was tested. A distance between such a line and another element's has that error too, and shifts between like compounds should be surer. On the molecules by which we chose the PAW files, r²SCAN's shifts differed on average from those of all-electron PySCF, whose whole core relaxes, by 0.18 eV for Si (7%; 6 molecules; 0.11 eV in the final-state part alone), 0.09 eV for Cl (3%; 7 molecules; 0.03 eV in the final-state part alone), 0.05 eV for C (1%; 10 molecules; 0.03 eV in the final-state part alone), 0.04 eV for Hf (2%; 3 molecules; 0.25 eV in the final-state part alone) and 0.03 eV for O (2%; 8 molecules; 0.05 eV in the final-state part alone). In tests on a few insulators and semiconductors, a line moved by 0.03 eV on average and 0.16 at most with the holes twice as far apart, at the same coverage (21 holes, in PBEsol); by 0.03 eV on average and 0.10 at most with a thicker slab (9 holes, in PBEsol); by 0.01 eV on average and 0.08 at most with a finer k-mesh (15 holes, in PBEsol); by 0.03 eV on average and 0.13 at most with a cutoff of 600 eV and exact projectors (9 holes, in r²SCAN). Between our thin slabs of one compound, the distance of the substrate's own lines from each other varies by up to about 0.4 eV (0.7 in SrTiO₃). No shift of a surface species from a free molecule was checked against measurements, and such a one also has the error of the face's vacuum level. The lines are for this coverage, and include the field of the species in the other cells. In three PBEsol tests outside metals, a quarter of the coverage moved a line by 0.14 to 0.37 eV, or 14 to 27% of the species' change to the vacuum level. A line also depends on its structure: bonds 0.02 Å shorter moved one molecule's Hf 4f by 0.22 eV.", "substrate": {"about": "Its own lines are of a hole on one atom near the clean slab's middle, which is only 4 Å under its outermost atoms, moved by their initial-state shifts to the mean of that element's atoms there.", "binding_energy_eV": {"Hf 4f7/2": {"r²SCAN": 21.57, "HSE06": 21.54, "PBEsol": 21.24}, "O 1s": {"r²SCAN": 535.48, "HSE06": 535.48, "PBEsol": 535.65}}, "standard_deviation_of_those_atoms'_levels_in_r²SCAN_eV": {"Hf": 0.1, "O": 0.33}, "electronic_permittivity_in_the_slab's_middle_in_r²SCAN": 4.5, "change_of_the_vacuum_level_from_the_clean_face's_in_r²SCAN_eV": 0.08}, "lines": [{"line": "Si 2p3/2", "atom": "Si1", "which_is": "Si in C3H9Si, bonded to 3 C, and to O of the surface", "atoms_like_it_with_itself": 1, "bond_lengths_ang": {"C": [1.85, 1.87, 1.87], "surface O": [1.67]}, "height_over_the_clean_face's_outermost_heavy_atom_ang": 1.7, "binding_energy_eV": {"r²SCAN": 105.79, "HSE06": 105.82, "PBEsol": 105.76}, "shifts": [{"from": "free SiMe3Cl's Si bonded to 3 C and Cl", "eV": {"r²SCAN": -1.12, "HSE06": -1.13, "PBEsol": -1.14}, "initial-state_part_in_r²SCAN_eV": -0.12, "final-state_part_in_r²SCAN_eV": -1.0}], "in_r²SCAN": {"bader_charge_without_and_with_the_hole_e": [2.9, 2.21], "species'_gain_of_bader_electrons_with_the_hole": 0.25, "correction_for_the_hole's_images_already_included_eV": 2.67}}, {"line": "Cl 2p3/2", "atom": "Cl2", "which_is": "Cl, bonded to Hf of the surface", "atoms_like_it_with_itself": 1, "bond_lengths_ang": {"surface Hf": [2.44]}, "height_over_the_clean_face's_outermost_heavy_atom_ang": 1.5, "binding_energy_eV": {"r²SCAN": 202.73, "HSE06": 202.72, "PBEsol": 202.82}, "shifts": [{"from": "free SiMe3Cl's Cl bonded to Si", "eV": {"r²SCAN": -2.59, "HSE06": -2.58, "PBEsol": -2.5}, "initial-state_part_in_r²SCAN_eV": -1.11, "final-state_part_in_r²SCAN_eV": -1.48}], "in_r²SCAN": {"bader_charge_without_and_with_the_hole_e": [-0.7, 0.05], "species'_gain_of_bader_electrons_with_the_hole": 0.22, "correction_for_the_hole's_images_already_included_eV": 2.55}}, {"line": "C 1s", "atom": "C3", "which_is": "C in C3H9Si, bonded to 3 H and Si", "atoms_like_it_with_itself": 3, "bond_lengths_ang": {"H": [1.09, 1.09, 1.1], "Si": [1.87]}, "height_over_the_clean_face's_outermost_heavy_atom_ang": 2.3, "binding_energy_eV": {"r²SCAN": 289.08, "HSE06": 289.12, "PBEsol": 289.12}, "shifts": [{"from": "free SiMe3Cl's C bonded to 3 H and Si", "eV": {"r²SCAN": -1.06, "HSE06": -1.05, "PBEsol": -1.08}, "initial-state_part_in_r²SCAN_eV": 0.09, "final-state_part_in_r²SCAN_eV": -1.15}], "in_r²SCAN": {"bader_charge_without_and_with_the_hole_e": [-0.78, -1.44], "species'_gain_of_bader_electrons_with_the_hole": 0.12, "range_of_the_like_atoms'_initial-state_shifts_from_this_one_eV": [-0.29, 0.06], "correction_for_the_hole's_images_already_included_eV": 2.72}}, {"line": "Hf 4f7/2", "atom": "Hf4", "which_is": "surface Hf bonded to 6 O, and to Cl of the species", "atoms_like_it_with_itself": 1, "bond_lengths_ang": {"O": [2.09, 2.14, 2.14, 2.22, 2.26, 2.34], "species Cl": [2.44]}, "height_over_the_clean_face's_outermost_heavy_atom_ang": -0.9, "binding_energy_eV": {"r²SCAN": 21.74, "HSE06": 21.73, "PBEsol": 21.39}, "shifts": [{"from": "the substrate's own line", "eV": {"r²SCAN": 0.18, "HSE06": 0.19, "PBEsol": 0.15}, "initial-state_part_in_r²SCAN_eV": 0.14, "final-state_part_in_r²SCAN_eV": 0.04}], "in_r²SCAN": {"bader_charge_without_and_with_the_hole_e": [2.64, 2.75], "correction_for_the_hole's_images_already_included_eV": 2.32}}, {"line": "O 1s", "atom": "O5", "which_is": "surface O bonded to 2 Hf, and to Si of the species", "atoms_like_it_with_itself": 1, "bond_lengths_ang": {"Hf": [2.13, 2.17], "species Si": [1.67]}, "height_over_the_clean_face's_outermost_heavy_atom_ang": 0.0, "binding_energy_eV": {"r²SCAN": 536.06, "HSE06": 536.04, "PBEsol": 536.16}, "shifts": [{"from": "the substrate's own line", "eV": {"r²SCAN": 0.58, "HSE06": 0.56, "PBEsol": 0.51}, "initial-state_part_in_r²SCAN_eV": -0.03, "final-state_part_in_r²SCAN_eV": 0.61}], "in_r²SCAN": {"bader_charge_without_and_with_the_hole_e": [-1.49, -0.88], "correction_for_the_hole's_images_already_included_eV": 2.44}}], "agreement_of_the_functionals": {"shifts_whose_sign_they_agree_on": 5, "shifts_whose_sign_they_disagree_on": 0, "their_mean_span": "0.05 eV, or 4% of the shifts' mean size"}, "clean_face's_top_atoms'_binding_energies_in_r²SCAN_eV": ["O bonded to 2 Hf, 0.0 Å deep: 534.35", "Hf bonded to 6 O, 1.4 Å deep: 21.67", "O bonded to 3 Hf, 0.5 Å deep: 535.17", "Hf bonded to 7 O, 1.4 Å deep: 21.33", "O bonded to 4 Hf, 2.2 Å deep: 535.37", "O bonded to 3 Hf, 1.0 Å deep: 535.04", "O bonded to 3 Hf, 2.5 Å deep: 535.28"], "structure": {"about": "In Å, with z along the outward normal. The atoms with lines are numbered, and the rest of the species and the slab's nearest atoms follow.", "cell_ang": [[11.87, 0.0, 0.0], [-4.945, 11.033, 0.0], [0.0, 0.0, 23.0]], "atoms": ["Si1 0.00 0.00 0.00", "Cl2 -2.05 -3.32 -0.18", "C3 -1.74 0.33 0.60", "Hf4 -2.40 -3.40 -2.59", "O5 -0.19 -0.31 -1.63", "C 1.02 1.55 0.23", "H 2.00 1.49 -0.25", "H 0.51 2.44 -0.14", "H 1.21 1.72 1.30", "C 0.84 -1.42 0.84", "H 0.34 -2.36 0.62", "H 1.88 -1.49 0.50", "H 0.85 -1.28 1.92", "H -2.36 -0.57 0.49", "H -1.75 0.62 1.65", "H -2.22 1.16 0.07", "O -3.63 -5.04 -2.17", "Hf 0.88 -1.22 -3.23", "O -0.36 -2.79 -2.87", "O -1.17 -5.16 -2.69", "Hf -1.90 0.58 -2.65", "O -2.35 -3.72 -4.79", "O -4.40 -2.92 -3.53", "O -3.01 -1.17 -2.23", "O 3.28 2.32 -2.25", "O -0.85 -0.22 -4.14", "O -2.95 2.44 -2.15", "O -0.53 2.20 -2.62", "O 2.65 -1.24 -2.13", "O 1.82 0.73 -3.64", "Hf 1.39 2.73 -3.13", "Hf 0.72 -4.60 -3.14", "Hf -5.45 -4.84 -3.11", "O -6.65 -6.51 -2.83", "Hf 3.87 0.29 -2.85", "Hf -2.47 -6.82 -2.60", "Hf -4.05 -2.88 -5.65", "Hf -4.87 -0.91 -3.11"]}, "run_times": ["the ground state of a slab in VASP, in PBEsol and then r²SCAN and then HSE06, with its answer to a field (122 atoms): 3,815 s on 16 vCPUs (Intel Xeon).", "a core hole of a slab in VASP, in PBEsol and then r²SCAN and then HSE06, 5 runs (122 atoms): 2,033 to 3,270 s each on 16 vCPUs (AMD EPYC, Intel Xeon)."]}